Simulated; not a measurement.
{"formula": "CuPdSnS4", "space_group": "Imma", "property": "magnetic ground state among collinear orders", "method": {"name": "r²SCAN", "program": "dft", "known_error": "On metals with no moment on V to Ni or in an f shell in our tests, it told rightly whether a magnet has a net moment or is an antiferromagnet in 4 of 7, gave moments to 7 of 18 that have no magnetic order, and made weak magnets' moments several times too large. Its competing phases and elements may have used any of our builds. Put on one zero, their energies agreed within 0.13 meV per atom in nine of ten, but about one magnetic run in fifty ended in another state."}, "notes": ["The moments are spins alone, and a site's is that within a sphere whose radius is about 0.4 of its atom's shortest bond.", "A label such as S1 counts that element's sites, in the structure's order.", "The values leave out spin–orbit coupling."], "structure": {"cell": {"a": 7.278, "b": 7.322, "c": 10.045}, "sites": [["Cu", "4e", 0, 0.25, 0.6345], ["Pd", "4c", 0.25, 0.25, 0.25], ["Sn", "4a", 0, 0, 0], ["S", "8h", 0, 0.0176, 0.2511], ["S", "8i", 0.2485, 0.25, 0.0092]], "relaxed_in": "r²SCAN", "starting_structure": "a calculated one from the Alexandria database"}, "values": {"magnetic_order": "antiferromagnetic", "kind_of_order_is_decided_in_this_method": false, "net_moment_μB_per_formula_unit": 0.0, "site_moments_μB": {"Pd": [0.2, -0.2], "S1": [0.05, -0.05]}}, "ground_state": {"method": "r²SCAN", "program": "dft", "energy_above_hull_meV_per_atom": 22}, "notes_on_the_results": {"notes": ["The magnetic order is undecided, since the lowest states are too close to rank with confidence. The values are for one of them. Spins are parallel out to 3.64 Å, and opposed in half of the Pd–Pd pairs at 6.22 Å and in half at 7.20 Å. The spins form alternating (011) layers, 5.9 Å apart. Only some starts reach its moments, and DFT often gives such a metal moments that the real one lacks, so this one's may not be real.", "This is the lowest state found from nine collinear starts. With the full k-points, and relaxed only where that promised a gain, this state lies 0.5 meV per Pd below the state without moments. Relaxing this order promised next to no gain, so its structure is the one to which the parallel start relaxed."]}}